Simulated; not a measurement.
{"defect": "a vacancy of Si", "passivant": "3 N in place of 3 C beside it", "place": "3.2 Å into the 4H-SiC from interface 1, the Si face, (0001), of 4H-SiC under nitrided SiO₂", "stack": "nitrided SiO₂ on the polar faces of 4H-SiC", "series": ["N at one Si vacancy (at Si136, a vacancy of Si) in a stack of nitrided SiO₂ on the polar faces of 4H-SiC, by the number of passivating atoms"], "model": "The clean cell has 283 atoms and is 11.1 × 11.1 Å in the plane. It repeats 15 Å of 4H-SiC and 12 Å of amorphous SiO₂, with no vacuum. In the plane the 4H-SiC has r²SCAN's lattice constant (a = 3.078 Å). The film is one small, fully bonded network of about 2.3 g/cm³, which stands in for the glass. It has five N atoms near interface 1, but its band edges and permittivity are taken as the pure oxide's. Interface 1 has six Si–O and five Si–N bonds to the film, with one C adatom on three Si. Interface 2 has three C–Si and three C–O bonds to the film, with eight threefold N atoms in place of C. The cell is one of 48 networks that were annealed by switching bonds under a model of springs, with three H atoms on chosen sorts of site. The learned potential PET-MAD relaxed the lowest, and r²SCAN chose among eight for a low energy, a clean gap, a small field in the channel and a usual density. The cell was aged until 47 anneals and pushes with PET-MAD proposed nothing that r²SCAN put 0.01 eV lower. r²SCAN then relaxed its atoms and its period. A real interface has many local structures, and this is only one.", "method": "Plane-wave PAW DFT in our DFT code, with waves that fade out about a cutoff of 510 eV and end at 561, the one k-point (¼, ¼, ¼) and 0.01 eV of Gaussian smearing. The meta-GGA r²SCAN and the screened hybrid HSE06 each relaxed all the atoms, at a fixed lattice. The learned potential PET-MAD, which knows no charge, relaxed 80 starts of the bare defect and 88 with the passivant, and proposed their forms. Rough neutral single points, and then the relaxed states' orbitals, suggested which charges could be stable with the Fermi level between about -0.3 and 3.4 eV on HSE06's scale below. No charge past ±4 was tried, nor past ±2 in a cell that differs from the clean one only by an O atom or an added H. r²SCAN relaxed the likeliest forms, and any that were built by rule, with the charge +4, +2, +1, 0, −1, −2, −3 or −4 when bare and +3, +2, +1, 0, −1 or −3 with the passivant. In each charge that the bare defect or the passivated one held, it also relaxed any new form among the lowest two that another learned potential found from those forms and 32 or more distortions. For the bare and the passivated defect that search had two rounds, whose starts and forms are counted together, repeats included. The second had more and other distortions, and handed up to twice as many forms to r²SCAN. HSE06 relaxed the lowest of them, and further starts. Each charge's lowest state was then solved again with a free spin and a search for lower electronic states. A charge counts only if it stays at the defect, and its periodic images are removed by this study's own solution of Komsa and Pasquarello's model for layered dielectrics. The single points are only of the charges that HSE06 holds. So small a cell can't show a shallow level. A layer's band edges are calculated apart, in the same functional on a k-mesh, and lined up by the potential at its inner atoms. They are the bulk material's, and lack a thin layer's confinement, though a monolayer's are those of the lone sheet. A crystal's have r²SCAN's shift from spin–orbit coupling, which nothing else has, and a glass's lie in the tails of its bands. No energy has vibrations or temperature.", "known_errors": "Against 10 measured activation energies of H₂'s reaction with dangling bonds and of the H's loss, with zero-point terms, HSE06 was 0.35 eV off on average (16% of their size). That missed our marks, but beat predicting no change between like cases. The others' mean misses were: HISS 0.36 eV (17%), r²SCAN 0.39 eV (18%). At the Si and Ge of a channel, its barriers counted from H₂ in the gas were on average 0.33 eV too low (21%), and its energies to free an H atom 0.48 eV too high (18%). Some of the measured barriers count from H₂ dissolved in the oxide, which could move that first error by 0.1 eV (6%) either way. Those are all in Si, SiGe, SiC or SiO₂, and no other material's, passivant's or step's energy was checked. r²SCAN's anharmonic X–H stretches were on average 2.6% from 12 measured ones, some of them on free surfaces. That failed our check, as it did no better between like cases than predicting no change. Against 10 measured levels of dangling bonds at Si and SiC under SiO₂, HSE06 was 0.58 eV off on average (28% of the gap). That failed our check, as it did no better between like cases than predicting no change. On Si its +1/0 levels were on average 0.31 eV too low (28%), and its 0/−1 levels 0.13 eV too high (12%). On SiC those of a C adatom over a second-layer C, which may not be the measured centre, were 2.01 eV too high (62%). On the hollow site, which was tried afterwards, its +1/0 level was 0.43 eV too low (13%), and its 0/−1 level 0.92 eV too high (28%). Against 46 measured levels of main-group defects in bulk crystals, placed in the middle of such stacks' channels, HSE06 gave a value for 43, and was 0.13 eV off on average (7% of the gap). That missed our marks, but beat predicting no change between like cases. Against 24 measured levels of transition metals placed likewise, HSE06 was 0.18 eV off on average (13% of the gap). That passed our check. Against 9 measured levels in insulators, which are less surely assigned, HSE06 gave a value for 7, and was 0.54 eV off on average (8% of the insulator's calculated gap), mostly too low. That missed our marks, but beat predicting no change between like cases. Against 36 measured valence offsets at insulators, HSE06 was 0.73 eV off on average (36% of their size), mostly too low. That missed our marks, but beat predicting no change between like cases. HSE06's isotropic hyperfine couplings were a median of 22% from 9 measured ones. That missed our marks, but beat predicting no change between like cases. A 4×4 k-mesh moved r²SCAN's formation energies of seven defects by up to 0.03 eV (about 1%) in a stack on Si that is 12 Å wide, and a Si vacancy's by 0.18 eV (about 5%) in one of 11 Å. The search for forms had one round unless the method says two, and it can miss a lower one, above all in a glass. After one round, a harder search put some charge over 0.1 eV lower in r²SCAN in 18 of 70 random defects, by 0.55 eV on average (19% of those formation energies) and up to 1.3. After two, a third round did so in 8 of 50 others, by 0.47 eV on average (23% of those formation energies) and up to 1.0. A state with fewer than two unpaired electrons had our DFT code's light search for lower electronic states, and its standard one lowered none of 180 such states. In 139 defects, VASP's r²SCAN levels on the same structures differed by 0.02 eV on average (0.8% of the first layer's HSE06 gap). In 73 cases drawn at random, a wider search from another seed found a passivated form over 0.1 eV lower in r²SCAN for 21, by up to 3.44 eV (74% of its binding energy). In 69 cases, VASP's r²SCAN binding energy on the same structures differed by 0.03 eV on average (0.5%).", "notes": ["Bare: In HSE06's charge +2, +1 and 0 a neighbouring C has moved into the vacant site and left its own, which makes another defect. So a level between such a charge and another joins two different defects.", "Bare: In HSE06's charge +2 and +1 the defect's rebonding has left Si139 short of a bond, about 3 Å away and 3.2 Å into the 4H-SiC from interface 1, the Si face, (0001), of 4H-SiC under nitrided SiO₂. A carrier on such an atom counts as staying at the defect, but the place given and the model of the images don't follow it there. ", "Bare: HSE06's charge 0 has opposed spins, and is a broken-symmetry state.", "Bare: At a level outside the gap of 4H-SiC, one of the two charges would in time give its carrier to those bands. It stays at the defect here, since this thin cell's gap is wider or its own atoms hold it."], "conventions": "Edges, levels and orbitals count from each functional's own valence edge of 4H-SiC, where that layer comes nearest to the bare defect. A built-in field makes that edge vary with depth, which moves any energy that changes the charge. A binding energy is what it takes to remove the passivant, and a reaction energy is negative where passivation gives energy off. A solid element has its r²SCAN structure, a dense k-mesh, and no spin unless it's Cr, Mn, Fe, Co or Ni. An energy at an edge or at mid-gap has the Fermi level there in 4H-SiC, and each defect in its lowest held charge. Atoms keep their numbers in the clean stack, added ones follow those, and z runs across the layers. Each near atom is at its periodic image nearest the defect, so a bond may cross the cell's edge. An IAO charge is an atom's charge in our DFT code's intrinsic atomic orbitals.", "band_edges_eV": {"HSE06": {"4H-SiC": {"valence": 0.0, "conduction": 3.13}, "amorphous SiO₂": {"valence": -2.52, "conduction": 4.95}}, "HISS": {"4H-SiC": {"valence": 0.0, "conduction": 3.67}, "amorphous SiO₂": {"valence": -2.9, "conduction": 5.64}}, "TASK": {"4H-SiC": {"valence": 0.0, "conduction": 2.96}, "amorphous SiO₂": {"valence": -2.35, "conduction": 6.15}}, "r²SCAN": {"4H-SiC": {"valence": 0.0, "conduction": 2.6}, "amorphous SiO₂": {"valence": -2.09, "conduction": 4.27}}, "G₀W₀ from HSE06, in the bulk crystal, on HSE06's scale, with no like correction to the defect's levels": {"known_error": "G₀W₀'s edges aren't shown to be better than the hybrids'. It has no vertex terms or vibrations, its gap of Si is 1.41 eV, or 26% over the 1.12 measured at room temperature, and a start from r²SCAN made seven crystals' gaps 6 to 15% narrower.", "4H-SiC": {"valence": -0.68, "conduction": 3.01}}}, "reaction_energy_at_mid-gap_eV": {"exchanging atoms with N₂ molecules and graphite": {"HSE06": -8.76, "HISS": -9.61, "r²SCAN": -9.5}}, "effect on the gap of 4H-SiC": {"bare, it has a deep level in the gap; with the passivant, it has a deep level in the gap, apart from carriers that the stack's own atoms trap beside it": ["HSE06", "HISS", "TASK", "r²SCAN"]}, "lowest_held_charges_as_the_Fermi_level_rises_through_that_gap": {"bare": {"HSE06": ["+2", "+1", "0", "−2", "−3"], "HISS": ["+2", "+1", "0", "−1", "−2", "−3"], "TASK": ["+2", "+1", "−1", "−2", "−3", "−4"], "r²SCAN": ["+2", "+1", "−1", "−2", "−3"]}, "passivated": {"HSE06": ["+1 (with carriers in a trap beside the site)", "0", "−1"], "HISS": ["+1 (with carriers in a trap beside the site)", "0", "−1"], "TASK": ["+1 (with carriers in a trap beside the site)", "0", "−1"], "r²SCAN": ["+1 (with carriers in a trap beside the site)", "0", "−1"]}}, "charge_transition_levels_eV": {"bare": {"+2/+1": {"HSE06": 1.01, "HISS": 1.16, "TASK": 0.73, "r²SCAN": 0.64}, "+1/0": {"HSE06": 1.8, "HISS": 2.1, "TASK": 1.58, "r²SCAN": 1.41}, "+1/−1": {"HSE06": 2.01, "HISS": 2.15, "TASK": 1.34, "r²SCAN": 1.33}, "0/−1, which are never the lowest together in HSE06": {"HSE06": 2.21, "HISS": 2.2, "TASK": 1.09, "r²SCAN": 1.26}, "0/−2": {"HSE06": 2.16, "HISS": 2.39, "TASK": 1.37, "r²SCAN": 1.48}, "−1/−2, which are never the lowest together in HSE06": {"HSE06": 2.1, "HISS": 2.58, "TASK": 1.65, "r²SCAN": 1.71}, "−2/−3": {"HSE06": 2.77, "HISS": 3.15, "TASK": 2.4, "r²SCAN": 2.41}, "−3/−4": {"HSE06": 3.24, "HISS": 3.72, "TASK": 2.92, "r²SCAN": 2.88}}, "passivated": {"+1/0, with carriers in a trap beside the site": {"HSE06": 1.49, "HISS": 1.83, "TASK": 0.95, "r²SCAN": 1.03}, "0/−1": {"HSE06": 1.56, "HISS": 1.98, "TASK": 1.13, "r²SCAN": 1.18}}}, "agreement_of_the_functionals": {"all_give_the_reaction_with_the_elements_one_sign": true}, "bare_at_mid-gap_in_HSE06": [{"charge": "+1", "net_spin_moment_mu_B": 1, "atoms": [{"atom": "C121", "bonds_angstrom": {"C122": 1.588, "Si150": 1.91, "Si144": 1.925, "Si106": 1.962}, "bond_angles_degrees": [100.2, 101.4, 105.3, 105.6, 120.5, 122.0], "iao_charge": -0.75, "iao_charge_in_the_clean_stack": -1.06}, {"atom": "C131", "bonds_angstrom": {"C122": 1.565, "Si141": 1.926, "Si147": 1.928, "Si116": 1.958}, "bond_angles_degrees": [101.7, 101.8, 106.2, 106.2, 119.7, 120.0], "iao_charge": -0.74, "iao_charge_in_the_clean_stack": -1.05}, {"atom": "C122", "bonds_angstrom": {"C131": 1.565, "C121": 1.588, "C151": 1.616}, "bond_angles_degrees": [116.7, 119.5, 120.4], "iao_charge": -0.04, "iao_charge_in_the_clean_stack": -1.08}, {"atom": "C151", "bonds_angstrom": {"C122": 1.616, "Si167": 1.921, "Si172": 1.931, "Si166": 1.943}, "bond_angles_degrees": [102.0, 104.7, 108.7, 110.7, 115.2, 116.0], "iao_charge": -0.76, "iao_charge_in_the_clean_stack": -1.03}, {"atom": "Si107", "bonds_angstrom": {"C92": 1.886, "C94": 1.888, "C91": 1.891, "Si137": 2.571}, "bond_angles_degrees": [73.0, 107.3, 109.7, 111.1, 123.3, 124.9], "iao_charge": 0.74, "iao_charge_in_the_clean_stack": 1.06}, {"atom": "Si137", "bonds_angstrom": {"C152": 1.742, "C123": 1.861, "C133": 1.872, "Si107": 2.571}, "bond_angles_degrees": [99.5, 101.1, 101.5, 102.6, 115.8, 137.2], "iao_charge": 0.86, "iao_charge_in_the_clean_stack": 1.1}, {"atom": "Si139", "bonds_angstrom": {"C125": 1.83, "C127": 1.831, "C154": 1.834}, "bond_angles_degrees": [112.6, 115.1, 116.2], "iao_charge": 1.05, "iao_charge_in_the_clean_stack": 1.06}], "distances_across_the_defect_angstrom": {"C131–C122": 1.57, "C121–C122": 1.59, "C122–C151": 1.62, "C121–C131": 2.68, "C131–C151": 2.75, "C121–C151": 2.78}, "new_bonds_angstrom": {"Si107–Si137": 2.57, "C121–C122": 1.59, "C122–C131": 1.57, "C122–C151": 1.62}, "broken_bonds_angstrom": {"Si107–C122": 3.58, "C122–Si137": 3.52, "C122–Si139": 3.62}, "largest_move_of_a_host_atom_angstrom": {"within 5 Å": 2.38, "beyond": 0.18}, "hirshfeld_spins": {"C122": 0.49}, "hyperfine_couplings_MHz": [{"atom": "C122", "isotope": "C-13", "isotropic": 125.2, "principal_values": [61.2, 61.2, 253.1]}, {"atom": "Si141", "isotope": "Si-29", "isotropic": -79.0, "principal_values": [-88.8, -74.7, -73.4]}, {"atom": "Si172", "isotope": "Si-29", "isotropic": -80.4, "principal_values": [-88.8, -76.5, -76.0]}, {"atom": "Si150", "isotope": "Si-29", "isotropic": -71.8, "principal_values": [-80.8, -68.0, -66.7]}], "localised_orbitals": [{"eV": 0.69, "spin": "up", "filling": 1.0, "share_on_the_near_atoms": 0.77, "largest_shares": {"C122": 0.36, "C131": 0.07, "C121": 0.07, "C151": 0.06}}, {"eV": 2.82, "spin": "down", "filling": 0.0, "share_on_the_near_atoms": 0.69, "largest_shares": {"C122": 0.33}}], "included_correction_for_periodic_images_eV": 0.08}], "passivated_in_HSE06": [{"charge": "+1", "net_spin_moment_mu_B": 0, "atoms": [{"atom": "N284", "bonds_angstrom": {"Si144": 1.748, "Si150": 1.764, "Si106": 1.768}, "bond_angles_degrees": [113.3, 116.0, 116.2], "iao_charge": -1.05}, {"atom": "N285", "bonds_angstrom": {"Si147": 1.762, "Si141": 1.769, "Si116": 1.776}, "bond_angles_degrees": [114.6, 115.3, 116.2], "iao_charge": -1.05}, {"atom": "N286", "bonds_angstrom": {"Si137": 1.742, "Si139": 1.768, "Si107": 1.771}, "bond_angles_degrees": [112.5, 116.0, 117.9], "iao_charge": -1.06}, {"atom": "C151", "bonds_angstrom": {"Si166": 1.7, "Si167": 1.804, "Si172": 1.808}, "bond_angles_degrees": [116.6, 120.1, 123.2], "iao_charge": -1.11, "iao_charge_in_the_clean_stack": -1.03}, {"atom": "Si166", "bonds_angstrom": {"C151": 1.7, "C159": 1.821, "C152": 1.841}, "bond_angles_degrees": [111.1, 119.3, 129.6], "iao_charge": 1.11, "iao_charge_in_the_clean_stack": 1.0}, {"atom": "C181", "bonds_angstrom": {"H182": 1.09, "C152": 1.671, "Si178": 1.842, "Si168": 1.845}, "bond_angles_degrees": [66.4, 67.5, 109.6, 113.2, 122.0, 123.8], "iao_charge": -0.66, "iao_charge_in_the_clean_stack": -0.79}], "new_bonds_angstrom": {"Si106–N284": 1.77, "Si107–N286": 1.77, "Si116–N285": 1.78, "Si137–N286": 1.74, "Si139–N286": 1.77, "Si141–N285": 1.77, "Si144–N284": 1.75, "Si147–N285": 1.76, "Si150–N284": 1.76, "C152–C181": 1.67}, "broken_bonds_angstrom": {"Si166–C181": 2.69}, "largest_move_of_a_host_atom_angstrom": {"within 5 Å": 0.87, "beyond": 0.13}, "included_correction_for_periodic_images_eV": 0.05}, {"charge": "0", "net_spin_moment_mu_B": 1, "atoms": [{"atom": "N284", "bonds_angstrom": {"Si144": 1.763, "Si150": 1.764, "Si106": 1.767}, "bond_angles_degrees": [114.8, 115.9, 115.9], "iao_charge": -1.05}, {"atom": "N285", "bonds_angstrom": {"Si147": 1.768, "Si116": 1.776, "Si141": 1.777}, "bond_angles_degrees": [114.3, 115.5, 116.3], "iao_charge": -1.05}, {"atom": "N286", "bonds_angstrom": {"Si107": 1.728, "Si137": 1.743, "Si139": 1.765}, "bond_angles_degrees": [109.1, 117.1, 120.3], "iao_charge": -1.07}, {"atom": "C151", "bonds_angstrom": {"Si167": 1.846, "Si172": 1.856, "Si166": 1.86}, "bond_angles_degrees": [116.6, 117.2, 125.7], "iao_charge": -0.83, "iao_charge_in_the_clean_stack": -1.03}], "new_bonds_angstrom": {"Si106–N284": 1.77, "Si107–N286": 1.73, "Si116–N285": 1.78, "Si137–N286": 1.74, "Si139–N286": 1.77, "Si141–N285": 1.78, "Si144–N284": 1.76, "Si147–N285": 1.77, "Si150–N284": 1.76}, "largest_move_of_a_host_atom_angstrom": {"within 5 Å": 0.47, "beyond": 0.1}, "hirshfeld_spins": {"C151": 0.61}, "hyperfine_couplings_MHz": [{"atom": "C151", "isotope": "C-13", "isotropic": 62.7, "principal_values": [-2.3, -2.1, 192.6]}, {"atom": "Si166", "isotope": "Si-29", "isotropic": 48.3, "principal_values": [45.3, 47.5, 52.1]}, {"atom": "C181", "isotope": "C-13", "isotropic": 25.7, "principal_values": [20.0, 20.5, 36.7]}, {"atom": "Si172", "isotope": "Si-29", "isotropic": 31.9, "principal_values": [30.3, 31.5, 33.9]}], "localised_orbitals": [{"eV": 2.02, "spin": "down", "filling": 0.0, "share_on_the_near_atoms": 0.64, "largest_shares": {"C151": 0.57}}], "included_correction_for_periodic_images_eV": 0.0}, {"charge": "−1", "net_spin_moment_mu_B": 0, "atoms": [{"atom": "N284", "bonds_angstrom": {"Si106": 1.753, "Si144": 1.764, "Si150": 1.765}, "bond_angles_degrees": [115.5, 115.6, 116.9], "iao_charge": -1.05}, {"atom": "N285", "bonds_angstrom": {"Si116": 1.761, "Si147": 1.768, "Si141": 1.778}, "bond_angles_degrees": [115.4, 115.8, 116.5], "iao_charge": -1.05}, {"atom": "N286", "bonds_angstrom": {"Si107": 1.717, "Si137": 1.743, "Si139": 1.768}, "bond_angles_degrees": [109.8, 116.7, 121.3], "iao_charge": -1.06}, {"atom": "C151", "bonds_angstrom": {"Si167": 1.776, "Si172": 1.78, "Si166": 1.794}, "bond_angles_degrees": [115.3, 116.4, 125.7], "iao_charge": -1.21, "iao_charge_in_the_clean_stack": -1.03}], "new_bonds_angstrom": {"Si106–N284": 1.75, "Si107–N286": 1.72, "Si116–N285": 1.76, "Si137–N286": 1.74, "Si139–N286": 1.77, "Si141–N285": 1.78, "Si144–N284": 1.76, "Si147–N285": 1.77, "Si150–N284": 1.77}, "largest_move_of_a_host_atom_angstrom": {"within 5 Å": 0.37, "beyond": 0.1}, "localised_orbitals": [{"eV": 1.27, "spin": "both", "filling": 1.0, "share_on_the_near_atoms": 0.62, "largest_shares": {"C151": 0.54}}], "included_correction_for_periodic_images_eV": 0.05, "near_atoms_angstrom": {"N285": [1.44, -1.42, -0.15], "N284": [-1.96, -0.55, -0.19], "N286": [0.52, 1.97, -0.3], "Si116": [1.29, -1.26, -1.9], "Si106": [-1.74, -0.49, -1.93], "Si107": [0.46, 1.74, -2.0], "C151": [-0.03, 0.05, 2.94], "Si139": [2.06, 2.22, 0.54], "Si150": [-2.14, -2.14, 0.55], "Si137": [-0.82, 2.96, 0.22], "Si147": [2.94, -0.78, 0.54], "Si144": [-2.97, 0.72, 0.49], "Si141": [0.85, -2.94, 0.56], "Si166": [-1.19, 1.42, 2.98], "C152": [-0.83, 2.91, 1.93], "Si167": [1.68, 0.49, 3.15], "Si172": [-0.43, -1.67, 3.19], "C96": [0.85, -2.96, -2.58], "C105": [-2.14, -2.21, -2.6], "C92": [-0.85, 2.96, -2.62], "C94": [2.15, 2.22, -2.63], "C135": [-3.84, -2.71, -0.07], "C132": [4.26, -1.99, -0.06], "C127": [2.57, 3.94, -0.05], "C128": [2.12, -4.21, -0.04], "C126": [-4.73, 0.26, -0.08]}}], "charges_tried_and_not_held_with_the_passivant": {"HSE06": {"+2": "a hole lay in the stack's own filled states, wholly or in part"}, "r²SCAN": {"+3": "a hole lay in the stack's own filled states, wholly or in part", "−3": "an electron lay in the stack's own empty states, wholly or in part"}}, "run_times": ["r²SCAN relaxation in our DFT code, 8 runs (282 to 283 atoms): 42 to 388 s each on 16 vCPUs (AMD EPYC, Intel Xeon, Intel Xeon 6975P-C).", "search of the defect's forms with the learned potential PET-MAD, 4 runs (282 atoms): 410 to 587 s each on 16 vCPUs (AMD EPYC, Intel Xeon).", "r²SCAN single point with a search for lower states in our DFT code (283 atoms): 96 s on 16 vCPUs (AMD EPYC).", "r²SCAN rough single points on the proposed forms in our DFT code, 10 runs (282 atoms): 37 to 183 s each on 16 vCPUs (AMD EPYC, AMD EPYC 9755, Intel Xeon 6975P-C, Intel Xeon Platinum 8488C).", "r²SCAN relaxation in our DFT code, 54 runs (282 to 283 atoms): 10 to 32 s each on one H100.", "relaxations with a learned potential, and not DFT, 20 runs (282 atoms): 4 to 23 s each on one shared H100.", "r²SCAN single point with a search for lower states in our DFT code, 11 runs (282 atoms): 11 to 38 s each on one H100.", "HSE06 relaxation in our DFT code (283 atoms): 272 s on 16 vCPUs (AMD EPYC).", "HSE06 single point with a search for lower states in our DFT code, 11 runs (282 to 283 atoms): 31 to 116 s each on one H100.", "HSE06 relaxation in our DFT code, 14 runs (282 atoms): 15 to 62 s each on one H100.", "HISS single point with a search for lower states in our DFT code, 10 runs (282 atoms): 45 to 114 s each on one H100.", "HISS single point with a search for lower states in our DFT code (283 atoms): 56 s on one H200.", "TASK single point with a search for lower states in our DFT code, 10 runs (282 atoms): 11 to 39 s each on one H100.", "TASK single point with a search for lower states in our DFT code (283 atoms): 86 s on 16 vCPUs (AMD EPYC)."]}